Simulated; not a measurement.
{"formula": "Nb2RuPt", "space_group": "P4/mmm", "property": "relaxed structure and formation energy", "method": {"name": "r²SCAN", "program": "dft", "known_error": "On alloys and other crystals with few anions or none in our tests, it missed measured formation enthalpies by 0.05 eV per atom and volumes by 1.5% on average. Its competing phases and elements may have used any of our builds. Put on one zero, their energies agreed within 0.13 meV per atom in nine of ten, but about one magnetic run in fifty ended in another state."}, "notes": ["A learned potential took the relaxation's first steps, and DFT finished it. No distortion of lower symmetry was looked for, except any that an order of spins or orbitals brings, so the crystal may be unstable against one.", "The values with spin–orbit coupling rest on a further run, with no atom moved. All the others leave it out.", "The hull is built from a list of measured and predicted phases of these elements, in the same method. Most of those were relaxed by a learned potential and then loosely by DFT, which in a few left the potential's cell as it was.", "In our tests the cohesive energies of 22 transition metals missed by 0.4 eV per atom on average, and a compound carries its elements' errors in proportion.", "The states at the Fermi level are averaged over about 0.1 eV.", "The formation energy is relative to bcc Nb, hcp Ru and fcc Pt.", "Our list of phases has no other structure of this formula, so none was compared."], "structure": {"cell": {"a": 4.053, "c": 3.879}, "sites": [["Nb", "2e", 0, 0.5, 0.5], ["Ru", "1a", 0, 0, 0], ["Pt", "1c", 0.5, 0.5, 0]], "relaxed_in": "r²SCAN", "before_relaxation": {"source": "a calculated one from the Alexandria database", "space_group": "P4/mmm", "cell": {"a": 4.077, "c": 3.911}, "sites": [["Nb", "2e", 0, 0.5, 0.5], ["Ru", "1a", 0, 0, 0], ["Pt", "1c", 0.5, 0.5, 0]]}}, "values": {"formation_energy_eV_per_atom": -0.469, "energy_above_hull_meV_per_atom": 41, "cohesive_energy_eV_per_atom": 6.68, "band_gap_eV": 0.0, "states_at_fermi_level_per_eV_per_atom": 0.79, "unenhanced_sommerfeld_coefficient_mJ_per_K2_per_mol_of_atoms": 1.87, "density_g_per_cm3": 12.56, "volume_Å3_per_atom": 15.93, "magnetic_order": "none", "formation_energy_with_spin_orbit_eV_per_atom": -0.469, "band_gap_with_spin_orbit_eV": 0.0, "states_at_fermi_level_with_spin_orbit_per_eV_per_atom": 0.79, "dimensions_of_bonding": 3, "is_polar": false, "nearest_neighbours_Å": {"Nb–Pt": 2.8, "Nb–Ru": 2.8}, "neighbours": {"Nb": "4 Ru at 2.80 Å, 4 Pt at 2.80 Å and 4 Nb at 2.87 Å [cuboctahedron]", "Ru": "8 Nb at 2.80 Å and 4 Pt at 2.87 Å [cuboctahedron]", "Pt": "8 Nb at 2.80 Å and 4 Ru at 2.87 Å [cuboctahedron]"}, "shortest_distances_of_other_pairs_Å": {"Ru–Ru": 3.88, "Pt–Pt": 3.88}, "lowest_mixture_of_other_formulas": [{"formula": "NbPt", "space_group": "P4/mmm", "share_of_atoms": 0.5, "formation_energy_eV_per_atom": -0.71, "structure_is_by_analogy": true}, {"formula": "NbRu", "space_group": "Immm", "share_of_atoms": 0.5, "formation_energy_eV_per_atom": -0.309, "structure_is_by_analogy": true}], "energy_above_that_mixture_meV_per_atom": 41}, "notes_on_the_results": {"notes": ["No lower state came from starting with parallel or opposed spins."]}, "run_times": {"relaxation_and_ground_state": ["The learned potential PET-MAD, first guess at the structure, which DFT may not use (4 atoms): 11 s on 4 vCPUs (AMD EPYC).", "r²SCAN single point, 13 runs: from 3 s (4 atoms, 128 k-points, spin-polarised) to 8 s (8 atoms, 288 k-points, spin-polarised, light settings) on 4 vCPUs, summing to 70 s.", "r²SCAN relaxation (4 atoms, 588 k-points, 5 steps): 6 s on 4 vCPUs (AMD EPYC).", "r²SCAN relaxation (4 atoms, 3,072 k-points, 4 steps): 6 s on 16 vCPUs (Intel Xeon).", "r²SCAN single point with band energies (4 atoms, 686 k-points, bands at 307 k-points): 15 s on 4 vCPUs (Intel Xeon).", "r²SCAN single point with density of states (4 atoms, 2,000 k-points): 8 s on 4 vCPUs (AMD EPYC).", "r²SCAN+SOC single point with density of states (4 atoms, 2,000 k-points): 8 s on 16 vCPUs (AMD EPYC).", "Together these used 11 vCPU-minutes."]}}